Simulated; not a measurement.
{"formula": "Ca2NiIr3Sb4", "space_group": "P-4m2", "property": "orbital make-up of the electronic states", "method": {"name": "r²SCAN, with Löwdin's projections of the states", "program": "our DFT code", "known_error": "In our tests on 61 crystals, our DFT code and VASP agreed within 0.05 eV on a centre and 1 point on a share nine times in ten, but another choice of orbitals often changes a share by 10 to 60% of itself, and typically moves a centre by 0.1 eV, or by 0.3 for an early metal's d and 0.7 for a metal's p."}, "notes": ["Our DFT code projects the states on free atoms' orbitals, made orthogonal by Löwdin's method, and our own script averages over energy, so counts and shares are approximate.", "A shell's centre is the mean energy of the middle 80% of its filled states, over all its element's atoms, and its marks are the means around their 10% and 90% points. Its count includes its share of the bonds, so a formally empty shell has one too.", "Energies are from the Fermi level, and states are counted down to −12 eV, or −17 for Sb 5s and Sb 5p. A shell may have gaps between its marks, so its centre is a mean and needn't be a level. Weight in a distant band can pull a mark far out, and the centre too.", "Densities of states are of both spins, and are converged to about 5%, except beside narrow peaks and in dips. Those at the Fermi level are averaged over about 0.1 eV, so beside a steep edge they take in its tail.", "The rest of the states lies in shells that aren't named, such as most elements' outer s, or in no orbital, as between the atoms. Most metals' empty p shells aren't projected on, so their neighbours' counts and shares take in part of that weight.", "The empty d shell of Ca is projected on for the shares, and not for the counts.", "The d shell of Ca is wide enough to take in part of the neighbours' states, so its weight at the Fermi level can be too high.", "These states are calculated without spin–orbit coupling, which would split Ir 5d and Sb 5p."], "structure": {"cell": {"a": 4.513, "c": 10.434}, "sites": [["Ca", "2g", 0, 0.5, 0.243], ["Ni", "1a", 0, 0, 0], ["Ir", "1b", 0.5, 0.5, 0], ["Ir", "2g", 0, 0.5, 0.626], ["Sb", "1c", 0.5, 0.5, 0.5], ["Sb", "1d", 0, 0, 0.5], ["Sb", "2g", 0, 0.5, 0.8741]], "relaxed_in": "r²SCAN", "starting_structure": "a calculated one from the Alexandria database"}, "values": {"filled_shells": {"Ni 3d": {"electrons_per_atom": 9.0, "centre_eV": -1.71, "lower_mark_eV": -2.9, "upper_mark_eV": -0.7}, "Ir 5d": {"electrons_per_atom": 8.4, "centre_eV": -2.96, "lower_mark_eV": -5.2, "upper_mark_eV": -1.1}, "Sb 5s": {"electrons_per_atom": 1.6, "centre_eV": -10.4, "lower_mark_eV": -12.0, "upper_mark_eV": -5.3}, "Sb 5p": {"electrons_per_atom": 3.6, "centre_eV": -4.19, "lower_mark_eV": -6.6, "upper_mark_eV": -0.9}}, "states_at_the_fermi_level_per_eV_per_atom": 0.51, "mean_states_per_eV_per_atom_in_ranges_from_the_fermi_level": {"−1.5 to 0 eV": 0.68, "−0.3 to 0 eV": 0.55, "0 to 0.3 eV": 0.49, "0 to 1.5 eV": 0.38}, "shares_at_the_fermi_level_percent": {"Ir 5d": 34, "Sb 5p": 28, "Ni 3d": 16, "Ca 3d": 12, "Sb 5s": 2, "the rest": 9}, "states_at_the_fermi_level_per_eV_per_atom_of_its_element": {"Ca 3d": 0.31, "Ni 3d": 0.8, "Ir 5d": 0.57, "Sb 5s": 0.027, "Sb 5p": 0.35}}, "ground_state": {"method": "r²SCAN", "program": "our DFT code", "energy_above_hull_meV_per_atom": 84, "magnetic_order": "none"}, "notes_on_the_results": {"notes": ["Within 1.5 eV of the Fermi level the density of states, per eV and atom and averaged over about 0.1 eV, is highest (1.50) at the lower end of that range. Within 1.5 eV of the Fermi level it is lowest (0.22) at +1.30 eV."]}, "run_times": {"this_property": ["Our DFT code, r²SCAN single point with density of states, 2 runs (10 atoms, 256 k-points, 1,575-point k-mesh for the density of states): 22 to 41 s each on 16 vCPUs.", "Of these, the runs added for the analysis of the shells (methods run: r²SCAN) used 5.9 vCPU-minutes.", "Of these, the runs added for the analysis of the Fermi level (methods run: r²SCAN) used 11 vCPU-minutes.", "A calculation may also rest on runs that weren't added for it."]}}